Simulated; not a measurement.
{"formula": "MnTcBr6", "space_group": "P-31m", "property": "relaxed structure and formation energy", "method": {"name": "r²SCAN+U+rVV10 (U = 1.7 eV on Mn)", "program": "dft", "known_error": "On oxides and halides with a U in our tests, it missed measured formation enthalpies by 0.03 eV per atom and volumes by 2% on average. Its competing phases and elements may have used any of our builds. Put on one zero, their energies agreed within 0.13 meV per atom in nine of ten, but about one magnetic run in fifty ended in another state."}, "notes": ["A learned potential took the relaxation's first steps, and DFT finished it. No distortion of lower symmetry was looked for, except any that an order of spins or orbitals brings, so the crystal may be unstable against one.", "The hull is built from a list of measured and predicted phases of these elements, in the same method. Most of those were relaxed by a learned potential and then loosely by DFT, which in a few left the potential's cell as it was.", "The energies of the metals with a U, and of O₂, F₂ and Cl₂, each have a shift that is fitted to measured formation enthalpies.", "The density takes Tc's mass number as 98.", "The formation energy is relative to Mn's fitted energy, hcp Tc and solid Br₂.", "Technetium has no stable isotope, so this crystal is radioactive.", "Its gap is called direct or indirect in the zone of the magnetic cell, which is twice as large as the crystal's primitive cell and folds its bands.", "r²SCAN+U+rVV10 can choose the wrong magnetic order, or give one to a crystal that really has none."], "caution": "Some of these results are doubtful; see the notes after them.", "values": {"formation_energy_eV_per_atom": -0.811, "energy_above_hull_meV_per_atom": 29, "band_gap_eV": 1.43, "gap_is_direct": false, "least_direct_gap_eV": 1.46, "density_g_per_cm3": 4.5, "volume_Å3_per_atom": 29.17, "magnetic_order": "antiferromagnetic", "kind_of_order_is_decided_in_this_method": false, "net_moment_μB_per_formula_unit": 0.0, "dimensions_of_bonding": 1, "is_polar": false, "nearest_neighbours_Å": {"Tc–Br": 2.53, "Mn–Br": 2.66}, "neighbours": {"Mn": "6 Br at 2.66 Å [MnBr₆ octahedron, angles 84 to 96°]", "Tc": "6 Br at 2.53 Å [TcBr₆ octahedron]", "Br": "1 Tc at 2.53 Å and 1 Mn at 2.66 Å (Tc–Br–Mn 76°)"}, "shortest_distances_of_other_pairs_Å": {"Mn–Tc": 3.18}, "lowest_mixture_of_other_formulas": [{"formula": "TcBr4", "space_group": "Pbca", "share_of_atoms": 0.625, "formation_energy_eV_per_atom": -0.566, "structure_is_from": "the Materials Project"}, {"formula": "MnBr2", "space_group": "P-3m1", "share_of_atoms": 0.375, "formation_energy_eV_per_atom": -1.259, "structure_is_from": "the Materials Project"}], "energy_above_that_mixture_meV_per_atom": 15}, "structure": {"cell": {"a": 6.511, "c": 6.356}, "sites": [["Mn", "1a", 0, 0, 0], ["Tc", "1b", 0, 0, 0.5], ["Br", "6k", 0.3143, 0, 0.2671]], "relaxed_in": "r²SCAN+U+rVV10 (U = 1.7 eV on Mn)", "before_relaxation": {"source": "a calculated one from the Alexandria database", "space_group": "C2/m", "cell": {"a": 7.163, "b": 12.373, "c": 6.416, "beta": 91.66}, "sites": [["Mn", "2a", 0, 0, 0], ["Tc", "2c", 0, 0, 0.5], ["Br", "4i", 0.2867, 0, 0.7432], ["Br", "8j", 0.1422, 0.1433, 0.2684]]}}, "notes_on_the_results": {"notes": ["The crystal's relaxation began in space group C2/m with 8 atoms in the primitive cell, and ended within 0.03 Å of the higher symmetry of space group P-31m.", "Through its 6 Br, Mn shares faces with 2 Tc. Through its 6 Br, Tc shares faces with 2 Mn.", "The strongest bonds, judged by their lengths, form chains, and the shortest contact between those is Br–Br at 3.82 Å.", "The crystal lies 29 meV per atom above another structure of this formula, one from our own calculations in space group P312. That structure has a formation energy of −0.840 eV per atom and 28.9 Å³ per atom, and is listed with 8 atoms in its primitive cell. On its own mesh of k-points, that structure's gap is 1.3 eV in r²SCAN+U+rVV10 (a full calculation may find another magnetic order, and a gap that differs by about 1 eV).", "The magnetic order is undecided, since the lowest states are too close to rank with confidence.", "The gap depends on the order: in r²SCAN+U+rVV10 and on the same k-points, another state, with a net moment of 2.0 μB per formula unit, has a gap that is 0.12 eV narrower.", "Occupations of the d shells' natural orbitals, out of 1 for each spin, with U = 1.7 eV on Mn: Mn, majority 1.00 × 2, 0.99 × 3 and minority 0.11 × 2, 0.04, 0.03 × 2.", "The crystal has moments on Tc, which has no U, and in our tests on such compounds the gap in r²SCAN+U+rVV10 was typically a third of HSE06's."]}, "run_times": {"relaxation_and_ground_state": ["The learned potential PET-OMat, first guess at the structure, which DFT may not use (8 atoms): 7 s on 4 vCPUs (AMD EPYC).", "r²SCAN+U+rVV10 single point, 6 runs (8 atoms, spin-polarised): from 6 s (60 k-points, light settings) to 21 s (4×4×4 k-mesh, light settings) on 4 vCPUs, summing to 71 s.", "r²SCAN+U+rVV10 single point, 11 runs (spin-polarised): from 7 s (16 atoms, 32 k-points, light settings) to 36 s (32 atoms, 16 k-points, light settings) on 16 vCPUs, summing to 2.6 min.", "r²SCAN+U+rVV10 relaxation, 8 runs (spin-polarised): from 5 s (16 atoms, 18 k-points, 2 steps) to 22 s (8 atoms, 192 k-points, 4 steps) on 16 vCPUs, summing to 1.9 min.", "r²SCAN+U+rVV10 single point with band energies, 3 runs (16 atoms, 96 k-points, spin-polarised): from 12 s (bands at 15 k-points) to 43 s (bands at 106 k-points) on 16 vCPUs, summing to 91 s.", "Together these used 1.7 vCPU-hours."]}}